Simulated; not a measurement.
{"formula": "NaGe3P3", "space_group": "Pmc2_1", "property": "phonon spectrum", "method": {"name": "harmonic phonons by finite displacements in r²SCAN", "program": "The DFT code for the forces and phonopy 4.13 for the dynamical matrices, with our own scripts for the force constants, their interpolation and the sums", "known_error": "In our tests of r²SCAN on insulators without moments, the highest optical frequency at Γ, without any longitudinal shift, was typically 1.3% from the measured one (91 crystals) and the entropy at 298 K 1.2% (62), with nine in ten within about 6 and 4%, but one soft polar mode was 30% too low. Those tests had phonopy's usual interpolation, and not this one, which hasn't been tested against measurement. It's least sure for the softest sound waves, which it can make too stiff or too soft, and so for the displacements, above all in layers, chains or molecules."}, "notes": ["The force constants are from frozen waves at 8 distinct wavevectors, on a superlattice that is at least 7 Å across.", "The LO–TO splitting is from Born charges and ε∞ found by perturbation theory with r²SCAN.", "On a superlattice under 10 Å across the displacements may be off by 5% or more, since it has few of the long waves on which they rest.", "The sums over the modes are given whether or not the crystal survives to each temperature, and leave out anharmonicity and thermal expansion.", "An instability between the calculated wavevectors could be missed, as could a weak one to a uniform strain.", "The Debye temperature is that of a Debye spectrum with the same mean frequency, and can lie far from the usual one, which rests on the sound waves.", "Wavevectors q are in the reciprocal axes of the conventional cell.", "The remaining notes are on the crystal's structure and ground state.", "The gap in r²SCAN is typically 20 to 30% too narrow, by our tests."], "values": {"has_imaginary_modes": false, "highest_frequency_cm-1": 400, "optical_frequencies_at_gamma_cm-1": [47, 60, 73, 90, 90, 92, 100, 100, 105, 111, 117, 119, 125, 144, 147, 166, 174, 177, 186, 199, 205, 304, 311, 311, 311, 313, 324, 324, 326, 340, 345, 356, 363, 365, 367, 368, 377, 384, 400], "frequencies_at_zone_boundary_cm-1": {"q = (0, 1/2, 0)": [24, 26, 48, 62, 66, 69, 80, 82, 87, 95, 105, 108, 112, 121, 122, 123, 145, 151, 164, 168, 184, 185, 201, 208, 304, 311, 311, 313, 314, 324, 325, 327, 340, 345, 356, 364, 365, 367, 371, 378, 386, 400], "q = (0, 0, 1/2)": [30, 30, 43, 43, 55, 55, 91, 91, 92, 92, 106, 106, 115, 115, 118, 118, 153, 153, 165, 165, 183, 183, 203, 203, 310, 310, 311, 311, 318, 318, 324, 324, 345, 345, 360, 360, 366, 366, 373, 373, 396, 396], "q = (0, 1/2, 1/2)": [37, 37, 50, 50, 62, 62, 83, 83, 94, 94, 107, 107, 118, 118, 123, 123, 145, 145, 165, 165, 185, 185, 206, 206, 310, 310, 311, 311, 319, 319, 324, 324, 343, 343, 361, 361, 366, 366, 375, 375, 394, 394], "q = (1/2, 1/2, 1/2)": [85, 85, 93, 93, 95, 95, 116, 116, 120, 120, 138, 138, 141, 141, 164, 164, 165, 165, 182, 182, 185, 185, 210, 210, 287, 287, 304, 304, 309, 309, 334, 334, 336, 336, 345, 345, 358, 358, 362, 362, 390, 390], "q = (1/2, 0, 1/2)": [85, 85, 92, 92, 95, 95, 116, 116, 121, 121, 136, 136, 139, 139, 164, 164, 164, 164, 185, 185, 186, 186, 208, 208, 287, 287, 304, 304, 309, 309, 334, 334, 337, 337, 345, 345, 357, 357, 361, 361, 390, 390], "q = (1/2, 0, 0)": [85, 85, 88, 89, 100, 101, 110, 115, 118, 123, 136, 137, 141, 144, 150, 162, 165, 170, 180, 181, 189, 196, 208, 213, 287, 287, 303, 304, 307, 310, 329, 332, 335, 343, 347, 352, 356, 358, 358, 363, 376, 399], "q = (1/2, 1/2, 0)": [86, 89, 89, 93, 101, 101, 110, 112, 117, 117, 138, 138, 142, 142, 160, 162, 164, 172, 175, 182, 184, 190, 208, 215, 287, 287, 303, 304, 307, 309, 328, 334, 334, 342, 347, 351, 357, 359, 359, 362, 378, 399]}, "dispersion_cm-1": {"(ζ, 0, 0)": {"ζ = 0": [0, 0, 0, 47, 60, 73, 90, 91, 92, 99, 100, 108, 111, 117, 119, 125, 144, 147, 166, 174, 177, 186, 199, 205, 304, 311, 311, 313, 315, 324, 326, 332, 340, 345, 356, 363, 367, 368, 375, 377, 384, 400], "ζ = 1/4*": [59, 64, 67, 74, 80, 92, 106, 107, 110, 112, 126, 127, 132, 135, 152, 156, 157, 161, 165, 170, 176, 180, 201, 201, 299, 299, 304, 313, 322, 322, 323, 327, 336, 340, 346, 354, 361, 366, 370, 374, 382, 390], "ζ = 1/2": [85, 85, 88, 89, 100, 101, 110, 115, 118, 123, 136, 137, 141, 144, 150, 162, 165, 170, 180, 181, 189, 196, 208, 213, 287, 287, 303, 304, 307, 310, 329, 332, 335, 343, 347, 352, 356, 358, 358, 363, 376, 399]}, "(0, ζ, 0)": {"ζ = 0": [0, 0, 0, 47, 60, 73, 90, 90, 92, 99, 100, 105, 111, 117, 119, 126, 144, 152, 171, 174, 177, 197, 199, 206, 304, 311, 311, 311, 314, 324, 324, 326, 340, 346, 356, 364, 365, 367, 368, 381, 384, 400], "ζ = 1/4*": [17, 19, 33, 54, 62, 73, 85, 86, 93, 94, 103, 110, 110, 115, 120, 130, 145, 152, 163, 174, 182, 191, 200, 207, 304, 311, 311, 312, 314, 324, 325, 327, 340, 345, 356, 364, 365, 367, 369, 379, 385, 400], "ζ = 1/2": [24, 26, 48, 62, 66, 69, 80, 82, 87, 95, 105, 108, 112, 121, 122, 123, 145, 151, 164, 168, 184, 185, 201, 208, 304, 311, 311, 313, 314, 324, 325, 327, 340, 345, 356, 364, 365, 367, 371, 378, 386, 400]}, "(0, 0, ζ)": {"ζ = 0": [0, 0, 0, 47, 60, 73, 90, 90, 93, 99, 100, 105, 111, 119, 119, 125, 147, 147, 166, 175, 180, 186, 201, 205, 304, 311, 311, 312, 313, 324, 324, 326, 345, 345, 356, 363, 365, 367, 368, 377, 394, 400], "ζ = 1/4*": [15, 24, 29, 45, 56, 66, 90, 90, 94, 96, 104, 106, 112, 118, 120, 120, 149, 150, 165, 171, 182, 185, 202, 205, 306, 311, 311, 312, 314, 323, 324, 324, 345, 345, 357, 362, 365, 366, 370, 376, 395, 399], "ζ = 1/2": [30, 30, 43, 43, 55, 55, 91, 91, 92, 92, 106, 106, 115, 115, 118, 118, 153, 153, 165, 165, 183, 183, 203, 203, 310, 310, 311, 311, 318, 318, 324, 324, 345, 345, 360, 360, 366, 366, 373, 373, 396, 396]}}, "density_of_states": {"bin_width_cm-1": 20, "percent_of_modes": [0, 1, 3, 5, 8, 8, 8, 7, 8, 4, 5, 0, 0, 0, 3, 10, 9, 8, 8, 4]}, "mean_frequency_cm-1": 219, "mean_frequency_by_element_cm-1": {"Na": 133, "Ge": 179, "P": 288}, "debye_temperature_of_the_mean_frequency_K": 421, "widest_gap_cm-1": 72, "branch_groups": [{"branches": 24, "range_cm-1": [0, 215], "kinetic_energy_percent": {"Ge": 57, "Na": 25, "P": 18}}, {"branches": 18, "range_cm-1": [287, 400], "kinetic_energy_percent": {"P": 76, "Ge": 24}}], "zero_point_energy_meV_per_atom": 40.8, "vibrational_free_energy_meV_per_atom": {"50 K": 40, "100 K": 37, "200 K": 22, "298 K": -4, "600 K": -123, "1000 K": -339}, "vibrational_entropy_J_per_K_mol_atoms": {"50 K": 2.9, "100 K": 9.1, "200 K": 20.5, "298 K": 29.0, "600 K": 45.4, "1000 K": 57.9}, "isochoric_heat_capacity_J_per_K_mol_atoms": {"50 K": 5.7, "100 K": 12.7, "200 K": 19.8, "298 K": 22.3, "600 K": 24.2, "1000 K": 24.7}, "isochoric_specific_heat_at_298_K_J_per_g_K": 0.468, "mean_on_site_force_constant_N_per_m": {"Na": 26, "Ge": 182, "P": 169}, "rms_displacement_along_one_axis_at_298_K_Å": {"Na": 0.157, "Ge": 0.101, "P": 0.1}, "rms_displacement_along_one_axis_at_0_K_Å": {"Na": 0.078, "Ge": 0.043, "P": 0.05}, "rms_displacement_by_axis_at_298_K_Å": {"Na": {"a": 0.158, "b": 0.143, "c": 0.168}, "Ge": {"a": 0.092, "b": 0.111, "c": 0.099}, "P": {"a": 0.091, "b": 0.102, "c": 0.105}}}, "structure": {"cell": {"a": 3.63, "b": 8.412, "c": 10.444}, "sites": [["Na", "2a", 0, 0.1345, 0], ["Ge", "2a", 0, 0.2053, 0.2854], ["Ge", "2a", 0, 0.502, 0.8508], ["Ge", "2b", 0.5, 0.317, 0.5853], ["P", "2a", 0, 0.2725, 0.7209], ["P", "2b", 0.5, 0.129, 0.4226], ["P", "2b", 0.5, 0.434, 0.9875]], "relaxed_in": "r²SCAN", "starting_structure": "a measured one from the Crystallography Open Database"}, "ground_state": {"method": "r²SCAN", "program": "dft", "energy_above_hull_meV_per_atom": 0, "magnetic_order": "none"}, "notes_on_the_results": {"notes": ["For the interpolation, each force constant, apart from the dipoles' part, which is summed by Ewald's method, is shared among its pair's periodic images, with weights that fall as the seventh power of their distance, and the shares are then adjusted to meet Born and Huang's conditions of rotational invariance and zero stress. That leaves the modes at the superlattice's own wavevectors as they were calculated.", "The optical frequencies at Γ are without the shift of the longitudinal modes, which takes none above the highest.", "The zone's boundary is listed only where a wave doubles the cell. The softest mode there has 67% of its kinetic energy on Ge and 27% on P, and moves the atoms mostly along c.", "The dispersion's lines are in the reciprocal axes of the conventional cell, and run from Γ up to the wave that doubles the primitive cell. A point with * is interpolated, which is least sure for the lowest branches, and can make a real mode imaginary, or an imaginary one real. At ζ = 0 the longitudinal modes have their shift for that direction. On a superlattice under 10 Å across, a low mode with * can be off by half or more, as one was in our test of HfVGe."]}, "run_times": {"this_property": ["r²SCAN single point (14 atoms, 96 k-points): 29 s on 4 vCPUs (AMD EPYC).", "r²SCAN single point, 114 runs: from 9 s (14 atoms, 96 k-points) to 31 s (28 atoms, 48 k-points) on 16 vCPUs, summing to 39 min.", "r²SCAN DFPT permittivity and Born charges with their ground state (14 atoms, 60 k-points, 420-point k-mesh for the density and further k-points of its own for the field's response): 94 s on 16 vCPUs (AMD EPYC).", "phonopy, phonon spectrum and thermal properties from given force constants (14 atoms): 3 s on 4 vCPUs (AMD EPYC).", "phonopy, phonon spectrum and thermal properties from given force constants (14 atoms): 11 s on 1 vCPU (Intel Xeon).", "phonopy, phonon density of states from given force constants (14 atoms): 2 s on 1 vCPU (Intel Xeon).", "phonopy, phonon dispersion from given force constants (14 atoms): 1 s on 1 vCPU (Intel Xeon).", "Together these used 11 vCPU-hours."]}}